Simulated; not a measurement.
{"formula": "Ca2ScAlS5", "space_group": "Cmc2_1", "property": "dielectric response", "method": {"name": "r²SCAN perturbation theory, at 0 K", "program": "dft", "known_error": "In our tests against measurements, in r²SCAN, electronic permittivities over 5, in transition metals' compounds, were typically 16% too high (12 crystals), and static ones under 20 in those compounds were 13% off (10, mostly measured at room temperature)."}, "notes": ["The indices and the reflectance, at normal incidence, hold well below the gap and above the vibrations, and the polarisability is by Clausius and Mossotti's relation. A single permittivity is a mean over directions, and the single index and the reflectance follow from the mean electronic permittivity. The principal indices are listed lowest first, and the birefringence is their spread.", "Tensors have x along a and y in the plane of a and b, and a Born tensor is that of the atom at its site's listed position, with a row for each direction of the field. An element's sites are numbered in the structure's order.", "The listed frequencies are harmonic, at Γ and transverse, with each degenerate set given once. Stability away from Γ wasn't calculated.", "The static permittivity is for a cell that keeps its shape, so it leaves out any part from a piezoelectric strain.", "The remaining notes are on the crystal's structure and ground state.", "The gap in r²SCAN is typically 20 to 30% too narrow, by our tests."], "values": {"static_permittivity": 15.4, "electronic_permittivity": 5.45, "ionic_permittivity": 9.94, "refractive_index": 2.33, "principal_refractive_indices": [2.301, 2.329, 2.371], "birefringence": 0.069, "reflectance_below_the_gap": 0.16, "electronic_polarisability_Å3_per_formula_unit": 27.1, "static_permittivity_tensor": [[14.7, 0, 0], [0, 15.5, 0], [0, 0, 16.0]], "electronic_permittivity_tensor": [[5.62, 0, 0], [0, 5.43, 0], [0, 0, 5.3]], "born_charges_e": [{"site": "Ca1", "mean": 2.58, "tensor": [[2.35, 0, 0], [0, 2.64, 0.27], [0, 0.27, 2.74]]}, {"site": "Ca2", "mean": 2.66, "tensor": [[2.54, 0, 0], [0, 2.65, -0.26], [0, 0.11, 2.78]]}, {"site": "Sc", "mean": 3.48, "tensor": [[4.37, 0, 0], [0, 3.4, -0.17], [0, -0.17, 2.68]]}, {"site": "Al", "mean": 2.51, "tensor": [[2.67, 0, 0], [0, 2.69, 0.2], [0, 0.33, 2.17]]}, {"site": "S1", "mean": -2.03, "tensor": [[-2.37, 0, 0], [0, -2.28, -0.08], [0, -0.06, -1.43]]}, {"site": "S2", "mean": -2.46, "tensor": [[-3.22, 0, 0], [0, -1.59, 0.17], [0, 0.08, -2.55]]}, {"site": "S3", "mean": -2.27, "tensor": [[-2.45, 0, 0], [0, -2.26, -0.14], [0, -0.16, -2.1]]}, {"site": "S4", "mean": -2.38, "tensor": [[-2.04, 0, 0], [0, -2.87, -0.09], [0, -0.14, -2.23]]}, {"site": "S5", "mean": -2.09, "tensor": [[-1.86, 0, 0], [0, -2.37, 0], [0, 0.13, -2.05]]}], "infrared_active_frequencies_cm-1": [67, 84, 89, 95, 105, 108, 122, 128, 137, 141, 145, 148, 158, 170, 172, 180, 189, 194, 200, 206, 209, 214, 218, 226, 236, 236, 239, 251, 257, 286, 300, 304, 318, 327, 332, 344, 345, 413, 426, 427, 511, 534], "permittivity_that_each_adds": [1.09, 0.59, 0.1, 0.04, 0.16, 0.2, 0.83, 0.31, 0.13, 0.0, 0.46, 0.01, 0.01, 0.09, 0.1, 0.03, 0.25, 0.06, 0.57, 0.2, 0.16, 0.72, 0.3, 0.36, 0.25, 0.2, 1.2, 0.4, 0.14, 0.0, 0.02, 0.2, 0.22, 0.0, 0.04, 0.0, 0.02, 0.21, 0.02, 0.13, 0.1, 0.01], "other_optical_frequencies_cm-1": [76, 104, 114, 156, 178, 198, 211, 242, 412], "highest_polar_longitudinal_frequency_cm-1": 537}, "structure": {"cell": {"a": 3.767, "b": 16.714, "c": 12.063}, "sites": [["Ca", "4a", 0, 0.1108, 0], ["Ca", "4a", 0, 0.131, 0.3512], ["Sc", "4a", 0, 0.2111, 0.6424], ["Al", "4a", 0, 0.4412, 0.2402], ["S", "4a", 0, 0.0476, 0.6347], ["S", "4a", 0, 0.2879, 0.9995], ["S", "4a", 0, 0.311, 0.2926], ["S", "4a", 0, 0.3583, 0.6694], ["S", "4a", 0, 0.4973, 0.9006]], "relaxed_in": "r²SCAN", "starting_structure": "a calculated one from the Alexandria database"}, "ground_state": {"method": "r²SCAN", "program": "dft", "energy_above_hull_meV_per_atom": 28, "magnetic_order": "none"}, "notes_on_the_results": {"notes": ["Of the 9.94 that the ions add to the mean permittivity, 1.20 comes from the vibration at 239 cm⁻¹ (kinetic energy 74% S and 23% Sc), 1.09 from that at 67 cm⁻¹ (49% S, 28% Ca and 17% Sc) and 0.83 from that at 122 cm⁻¹ (49% S and 38% Ca). The polar vibrations' mean frequency, weighted by what each adds and taken over inverse squares, is 129 cm⁻¹.", "The lowest optical vibration's kinetic energy is 49% S, 28% Ca and 17% Sc, and the highest one's 63% Al and 36% S."]}, "run_times": {"this_property": ["r²SCAN DFPT Γ-point phonons, permittivity and Born charges with their ground state (18 atoms, 81 k-points, further k-points of its own for the field's response): 2.4 min on 16 vCPUs (Intel Xeon)."]}}